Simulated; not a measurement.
{"formula": "Cs(C2HO4)(C2H2O4)·2H2O", "space_group": "P-1", "property": "surface energy and band edges", "of": {"face": "(1 0 0)", "terminations": ["CsH (out of CsH2), with O at 0.20 Å beneath it as cut", "H (out of CsH2), with HO at 0.51 Å beneath it as cut"]}, "method": {"name": "r²SCAN+rVV10 on a slab, with HSE06 for the band edges that are marked so", "program": "dft", "known_error": "In our tests on ten faces, ionisation energies were on average 0.4 eV off in HSE06 and 0.8 in r²SCAN, and up to 1.1 and 1.7 too low (MgO), and seven faces' affinities 0.3 and 0.4 eV off on average, and up to 0.9 and 1.2; the surface energy is untested."}, "notes": ["The band edges are the crystal's own, and leave out the face's states in the gap, which either side may hold.", "The cut shares one plane's atoms unevenly between the two sides, and a face that ends in a whole plane can have very different values.", "The cut breaks 9.0 Cs–O (3.00 to 3.30 Å) and 2.6 H–O (0.98 to 1.03 Å) bonds per nm², besides 1.3 H···O (2.00 Å) hydrogen bonds, for the two new faces together.", "The slab's two sides differ, so its energy and stress are their means, and any pair of numbers is in the order of the terminations.", "The slab is bare and stoichiometric. A learned potential (PET-OMat) chose its cut and starting positions, from which r²SCAN+rVV10 relaxed it, with its middle held. A reconstruction may have been missed.", "The remaining notes are on the crystal's structure and ground state.", "The gap in r²SCAN+rVV10 is typically 20 to 30% too narrow, by our tests."], "caution": "Some of these results are doubtful; see the notes after them.", "values": {"mean_surface_energy_J_per_m2": 0.27, "ionisation_energy_eV": [6.45, 6.32], "electron_affinity_eV": [2.91, 2.78], "ionisation_energy_hse06_eV": [7.31, 7.18], "electron_affinity_hse06_eV": [2.44, 2.31], "filled_surface_states_above_valence_top_eV": 0.25, "mean_tensile_surface_stress_averaged_over_directions_N_per_m": 0.2, "outer_atoms_move_out_from_slab_middle_A": [{"H": -0.45, "Cs": 0.01}, {"H": 0.08}]}, "structure": {"cell": {"a": 5.985, "b": 7.366, "c": 10.593, "alpha": 95.98, "beta": 99.09, "gamma": 92.56}, "sites": [["Cs", "2i", 0.1682, 0.1547, 0.2831], ["H", "2i", 0.0787, 0.3109, 0.9206], ["H", "2i", 0.1483, 0.7943, 0.0673], ["H", "2i", 0.159, 0.6533, 0.2477], ["H", "2i", 0.2469, 0.213, 0.616], ["H", "2i", 0.273, 0.0015, 0.5799], ["H", "2i", 0.3291, 0.575, 0.7696], ["H", "2i", 0.3606, 0.0808, 0.765], ["C", "2i", 0.2577, 0.6825, 0.4342], ["C", "2i", 0.2762, 0.5755, 0.5537], ["C", "2i", 0.4102, 0.994, 0.9391], ["C", "2i", 0.4963, 0.4505, 0.0603], ["O", "2i", 0.0658, 0.7404, 0.1281], ["O", "2i", 0.193, 0.5799, 0.3254], ["O", "2i", 0.228, 0.9094, 0.9324], ["O", "2i", 0.2264, 0.0912, 0.6445], ["O", "2i", 0.2577, 0.4057, 0.5352], ["O", "2i", 0.3019, 0.8475, 0.4451], ["O", "2i", 0.3107, 0.6754, 0.66], ["O", "2i", 0.3295, 0.5026, 0.8512], ["O", "2i", 0.3394, 0.3409, 0.0656], ["O", "2i", 0.4795, 0.0811, 0.851]], "relaxed_in": "r²SCAN+rVV10", "starting_structure": "a measured one from the Crystallography Open Database", "slab": {"atoms": 132, "thickness_A": 17.7, "surface_cell": {"a": 7.37, "b": 10.59, "gamma": 96.0}}}, "ground_state": {"method": "r²SCAN+rVV10", "program": "dft", "energy_above_hull_meV_per_atom": 53, "magnetic_order": "none"}, "notes_on_the_results": {"notes": ["Relaxing forms new H–O bonds of 0.96 Å in place of severed ones.", "It moves H atoms by up to 1.8 Å, so the values are of a face that has rearranged, and may no longer end as it was cut.", "The remaining notes are on the crystal's structure and ground state.", "Its volume ends 7% smaller than in the measured structure from which it began."]}, "run_times": {"this_property": ["The learned potential PET-OMat, first guess at the structure, which DFT may not use (44 atoms): 16 s on 4 vCPUs (AMD EPYC).", "The learned potential PET-OMat, screening and relaxations of candidate slabs, 5 runs: from 6 s (at most 128 atoms) to 27 min (at most 200 atoms, 11 faces) on 16 vCPUs, summing to 52 min.", "r²SCAN+rVV10 relaxation in a fixed cell, 9 runs (cell with vacuum): from 56 s (88 atoms, 6 k-points, 10 steps) to 4.0 min (264 atoms, 4 k-points, 8 steps) on 16 vCPUs (Intel Xeon), summing to 17 min.", "r²SCAN+rVV10 single point, 17 runs: from 10 s (44 atoms, 30 k-points) to 2.0 min (132 atoms, 6 k-points, cell with vacuum) on 16 vCPUs, summing to 12 min.", "r²SCAN+rVV10 single point with band energies, 6 runs: from 7 s (44 atoms, 18 k-points, bands at 1 k-point) to 4.0 min (264 atoms, 4 k-points, bands at 14 k-points, cell with vacuum) on 16 vCPUs (Intel Xeon), summing to 9.0 min.", "HSE06 single point with band energies (44 atoms, 12 k-points, bands at 1 k-point): 23 s on 16 vCPUs (Intel Xeon).", "HSE06 single point, 4 runs (cell with vacuum): from 86 s (88 atoms, 4 k-points) to 3.4 min (176 atoms, 2 k-points) on 16 vCPUs (Intel Xeon), summing to 8.4 min.", "Together these used 27 vCPU-hours.", "These runs were for 5 cuts of its faces together."]}}